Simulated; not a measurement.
{"formula": "TiNBr", "space_group": "Pmmn", "property": "orbital make-up of the electronic states", "method": {"name": "r²SCAN+rVV10, with Löwdin's projections of the states", "program": "our DFT code", "known_error": "In our tests on 61 crystals, our DFT code and VASP agreed within 0.05 eV on a centre and 1 point on a share nine times in ten, but another choice of orbitals often changes a share by 10 to 60% of itself, and typically moves a centre by 0.1 eV, or by 0.3 for an early metal's d and 0.7 for a metal's p."}, "notes": ["Our DFT code projects the states on free atoms' orbitals, made orthogonal by Löwdin's method, and our own script averages over energy, so counts and shares are approximate.", "A shell's centre is the mean energy of the middle 80% of its filled states, over all its element's atoms, and its marks are the means around their 10% and 90% points. Its count includes its share of the bonds, so a formally empty shell has one too.", "What a shell has below the lowest energy that is counted, as in the 2s bands of N, O and F, is left out, so its count can be short.", "Energies are from the valence-band top, and states are counted down to −12 eV. A shell may have gaps between its marks, so its centre is a mean and needn't be a level. Weight in a distant band can pull a mark far out, and the centre too.", "The shares of the highest filled and the lowest empty state are means over any states that are degenerate with them. Those within 0.3 eV can differ, since a flatter band nearby can outweigh that state.", "The rest of the states lies in shells that aren't named, such as most elements' outer s, or in no orbital, as between the atoms. Most metals' empty p shells aren't projected on, so their neighbours' counts and shares take in part of that weight.", "These states are calculated without spin–orbit coupling, which would split Br 4p."], "caution": "The crystal's structure or ground state is in some doubt; see the notes after the results.", "values": {"filled_shells": {"Ti 3d": {"electrons_per_atom": 2.2, "centre_eV": -3.35, "lower_mark_eV": -4.8, "upper_mark_eV": -1.5}, "N 2p": {"electrons_per_atom": 4.1, "centre_eV": -3.22, "lower_mark_eV": -4.9, "upper_mark_eV": -1.1}, "Br 4p": {"electrons_per_atom": 5.3, "centre_eV": -2.35, "lower_mark_eV": -4.1, "upper_mark_eV": -1.1}}, "shares_within_0.3_eV_of_the_valence_band_top_percent": {"N 2p": 78, "Ti 3d": 13, "Br 4p": 7, "the rest": 2}, "shares_within_0.3_eV_of_the_conduction_band_bottom_percent": {"Ti 3d": 91, "N 2p": 7, "Br 4p": 1, "the rest": 1}, "shares_of_the_highest_filled_state_percent": {"N 2p": 89, "Ti 3d": 8, "Br 4p": 1, "the rest": 2}, "shares_of_the_lowest_empty_state_percent": {"Ti 3d": 99, "the rest": 1}}, "structure": {"origin_choice": 2, "cell": {"a": 3.354, "b": 3.913, "c": 8.333}, "sites": [["Ti", "2a", 0.25, 0.25, 0.0903], ["N", "2b", 0.25, 0.75, 0.041], ["Br", "2b", 0.25, 0.75, 0.6718]], "relaxed_in": "r²SCAN+rVV10", "starting_structure": "a measured one from the Crystallography Open Database"}, "ground_state": {"method": "r²SCAN+rVV10", "program": "our DFT code", "energy_above_hull_meV_per_atom": 0, "magnetic_order": "none"}, "notes_on_the_results": {"notes": ["The remaining notes are on the crystal's structure and ground state.", "At its size, the gap in r²SCAN+rVV10 is typically 20 to 40% too narrow, by our tests, and can be under half the real one."]}, "run_times": {"this_property": ["Our DFT code, r²SCAN+rVV10 single point with density of states (6 atoms, 288 k-points, 1,666-point k-mesh for the density of states): 10 s on 16 vCPUs (AMD EPYC)."]}}